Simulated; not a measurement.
{"formula": "AgCuIn2Se4", "space_group": "I-4", "property": "Pockels effect", "method": {"name": "r²SCAN perturbation theory for χ⁽²⁾, the Raman tensors and the Born charges, and r²SCAN+rVV10 finite displacements for the vibrations at Γ, in a clamped cell at 0 K and at low optical frequency", "program": "The DFT code, with our own scripts for combining those by Veithen, Gonze and Ghosez's formula", "known_error": "The error of these figures isn't known, since our tests against measurement counted no such run."}, "notes": ["Copper's filled 3d levels lie too high in r²SCAN, which often makes the gap far too narrow, so the electrons' response may be several times too large.", "The remaining notes are on the crystal's structure and ground state.", "r²SCAN+rVV10 puts Cu's and Ag's filled d levels too high, so such a compound's gap is typically 0.6 to 1.1 eV too narrow, and can close."], "caution": "Some of these results are doubtful; see the notes after them.", "values": {"largest_r_pm_per_V": null, "largest_n3r_pm_per_V": null, "largest_n3r_over_the_permittivity_along_the_field_pm_per_V": null}, "structure": {"cell": {"a": 5.911, "c": 11.831}, "sites": [["Ag", "2a", 0, 0, 0], ["Cu", "2c", 0, 0.5, 0.25], ["In", "2b", 0, 0, 0.5], ["In", "2d", 0, 0.5, 0.75], ["Se", "8g", 0.2338, 0.263, 0.3678]], "relaxed_in": "r²SCAN+rVV10", "starting_structure": "a calculated one from the Materials Project"}, "ground_state": {"method": "r²SCAN+rVV10", "program": "dft", "energy_above_hull_meV_per_atom": 4, "magnetic_order": "none"}, "notes_on_the_results": {"notes": ["This run failed a check, so its figures are only in these notes, as calculated, and aren't given as values. In r²SCAN+rVV10 the gap is only 0.11 eV, under our limit of 0.3 eV, below which a response of third order may be far off. In r²SCAN+rVV10 the least direct gap is only 0.11 eV, under our limit of 0.7 eV, below which a response of third order depends strongly on the gap, and may not be converged. In r²SCAN+rVV10 the least direct gap is only 0.11 eV, under our limit of 0.3 eV, below which the response to a field may not be converged.", "The electrons' response keeps r²SCAN's own gap, which is about 0.1 eV on its k-mesh, though a mesh can miss the band edges. The cell is clamped, as above its acoustic resonances, so the part that a piezoelectric strain adds is left out.", "r in pm/V, with its electrons' and its ions' parts in brackets, and x, y and z along a, b and c: r₄₁ = +3.72 (+2.35, +1.37), r₆₃ = +2.57 (+2.42, +0.16), r₅₁ = −0.48 (−0.50, +0.02), r₁₃ = −0.43 (−0.52, +0.09), and symmetry gives the rest.", "The largest coefficient for any polarisation of the light and direction of the field is 4.00 pm/V, for light polarised at θ = 49° from z and φ = −40° from x, and a field at θ = 68° from z and φ = −42° from x. The clamped permittivity along that field is 13.9.", "Of that coefficient, taken as positive, the electrons give +2.72 pm/V and the ions +1.28. The ions' largest parts come from the vibrations at 172 cm⁻¹ (+1.15 pm/V, with its kinetic energy 56% on Se, 26% on Cu and 11% on In), 209 cm⁻¹ (−0.48 pm/V, with 68% on Se and 31% on In) and 169 cm⁻¹ (+0.45 pm/V, with 51% on Se, 31% on Cu and 11% on In).", "The electrons' refractive index n at low frequency is 3.324 for light polarised across c and 3.373 along it. A field E changes the refractive index n by −n³rE/2.", "The product n³r reaches 150 pm/V, for about the same light and field as r.", "The ratio of n³r to the clamped permittivity along the field reaches 10.8 pm/V, for about the same light and field as r."]}, "run_times": {"this_property": ["r²SCAN DFPT Raman tensors and χ⁽²⁾ with their ground state (8 atoms, 4×4×4 k-mesh, 13×13×13 k-mesh for the density and further k-points of its own for the field's response): 30 min on 16 vCPUs (AMD EPYC).", "r²SCAN+rVV10 finite-difference Γ-point phonons with their ground state (8 atoms, 200 k-points): 97 s on 16 vCPUs (AMD EPYC).", "r²SCAN DFPT permittivity and Born charges with their ground state (8 atoms, 200 k-points, 13×13×13 k-mesh for the density and further k-points of its own for the field's response): 1.7 min on 16 vCPUs (AMD EPYC).", "Together these used 8.9 vCPU-hours."]}}